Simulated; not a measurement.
{"formula": "Cu2AlCrO4", "space_group": "P-3m1", "property": "relaxed structure and formation energy", "method": {"name": "r²SCAN+U (U = 1 eV on Cr)", "program": "dft", "known_error": "On oxides and halides with a U in our tests, it missed measured formation enthalpies by 0.03 eV per atom and volumes by 1% on average. Its competing phases and elements may have used any of our builds. Put on one zero, their energies agreed within 0.13 meV per atom in nine of ten, but about one magnetic run in fifty ended in another state."}, "notes": ["A learned potential took the relaxation's first steps, and DFT finished it. No distortion of lower symmetry was looked for, except any that an order of spins or orbitals brings, so the crystal may be unstable against one.", "The hull is built from a list of measured and predicted phases of these elements, in the same method. Most of those were relaxed by a learned potential and then loosely by DFT, which in a few left the potential's cell as it was.", "The energies of the metals with a U, and of O₂, F₂ and Cl₂, each have a shift that is fitted to measured formation enthalpies.", "A label such as O1 counts that element's sites, in the structure's order.", "The formation energy is relative to fcc Cu, fcc Al, Cr's fitted energy and O₂'s fitted energy.", "Our list of phases has no other structure of this formula, so none was compared.", "r²SCAN binds monovalent Cu in oxides too weakly against divalent Cu and the metal, by about 0.1 eV for each Cu atom in our test against measurement. So it makes Cu₂O unstable against CuO and Cu, though the real one is stable.", "Its gap is called direct or indirect in the zone of the magnetic cell, which is 4 times as large as the crystal's primitive cell and folds its bands.", "In our tests on oxides, the gap in r²SCAN with a U missed measured ones by 0.5 eV on average, and was about as often too wide as too narrow.", "r²SCAN+U can choose the wrong magnetic order, or give one to a crystal that really has none."], "caution": "Some of these results are doubtful; see the notes after them.", "values": {"formation_energy_eV_per_atom": -2.044, "energy_above_hull_meV_per_atom": 9, "band_gap_eV": 2.31, "gap_is_direct": false, "least_direct_gap_eV": 2.35, "density_g_per_cm3": 5.41, "volume_Å3_per_atom": 10.37, "magnetic_order": "antiferromagnetic", "kind_of_order_is_decided_in_this_method": true, "net_moment_μB_per_formula_unit": 0.0, "dimensions_of_bonding": 3, "is_polar": false, "nearest_neighbours_Å": {"Cu–O": 1.84, "Al–O": 1.92, "Cr–O": 1.97}, "neighbours": {"Cu": "2 O at 1.84 and 1.86 Å (180° apart) and 6 Cu at 2.90 Å", "Al": "6 O at 1.92 Å [AlO₆ octahedron, angles 82 to 98°]", "Cr": "6 O at 1.97 Å [CrO₆ octahedron, angles 85 to 95°]", "O1": "1 Cu at 1.86 Å and 3 Al at 1.92 Å", "O2": "1 Cu at 1.84 Å and 3 Cr at 1.97 Å"}, "shortest_distances_of_other_pairs_Å": {"Al–Al": 2.9, "Cr–Cr": 2.9, "Cu–Al": 3.27, "Cu–Cr": 3.34}, "lowest_mixture_of_other_formulas": [{"formula": "CuAlO2", "space_group": "P6_3/mmc", "share_of_atoms": 0.5, "formation_energy_eV_per_atom": -2.362, "structure_is_from": "the Materials Project"}, {"formula": "CuCrO2", "space_group": "P6_3/mmc", "share_of_atoms": 0.5, "formation_energy_eV_per_atom": -1.746, "structure_is_from": "the Materials Project"}], "energy_above_that_mixture_meV_per_atom": 9}, "measured": ["Measured on AlCr(CuO2)2 (alloy, R-3m): smallest direct gap 3.17 eV (film, transmittance)."], "structure": {"cell": {"a": 2.9, "c": 11.388}, "sites": [["Cu", "2d", "1/3", "2/3", 0.2467], ["Al", "1a", 0, 0, 0], ["Cr", "1b", 0, 0, 0.5], ["O", "2d", "1/3", "2/3", 0.0833], ["O", "2d", "1/3", "2/3", 0.4082]], "relaxed_in": "r²SCAN+U (U = 1 eV on Cr)", "before_relaxation": {"source": "a calculated one from the Open Quantum Materials Database", "space_group": "P-3m1", "cell": {"a": 2.933, "c": 11.386}, "sites": [["Cu", "2d", "1/3", "2/3", 0.2465], ["Al", "1a", 0, 0, 0], ["Cr", "1b", 0, 0, 0.5], ["O", "2d", "1/3", "2/3", 0.0834], ["O", "2d", "1/3", "2/3", 0.4079]]}}, "notes_on_the_results": {"notes": ["Through its 6 O, Al shares edges with 6 Al. Through its 6 O, Cr shares edges with 6 Cr. That count leaves out Cu.", "A non-collinear magnetic order, of which none was calculated, is likely to be lower.", "In its magnetic order, a distortion strains the crystal by up to 0.2% and shifts atoms by up to 0.02 Å, which is averaged out in the structure that is given.", "Occupations of the d shells' natural orbitals, out of 1 for each spin, with U = 1 eV on Cr: Cr, majority 0.98 × 3, 0.32, 0.31 and minority 0.25 × 2, 0.10 × 2, 0.08."]}, "run_times": {"relaxation_and_ground_state": ["The learned potential PET-OMat, first guess at the structure, which DFT may not use (8 atoms): 11 s on 4 vCPUs (Intel Xeon).", "r²SCAN+U single point, 9 runs: from 6 s (8 atoms, 128 k-points, light settings) to 19 s (8 atoms, 676 k-points, spin-polarised) on 4 vCPUs (AMD EPYC), summing to 1.8 min.", "r²SCAN+U single point, 7 runs (spin-polarised): from 8 s (32 atoms, 32 k-points, light settings) to 28 s (32 atoms, 192 k-points) on 16 vCPUs (AMD EPYC), summing to 1.7 min.", "r²SCAN+U relaxation (8 atoms, 128 k-points, spin-polarised, 5 steps): 14 s on 4 vCPUs (AMD EPYC).", "r²SCAN+U relaxation, 2 runs (spin-polarised): 13 s (16 atoms, 48 k-points, 6 steps) and 20 s (32 atoms, 35 k-points, 5 steps) on 16 vCPUs (AMD EPYC).", "r²SCAN+U single point with band energies, 2 runs (32 atoms, 192 k-points, spin-polarised): 41 s (bands at 29 k-points) and 51 s (bands at 73 k-points) on 16 vCPUs (AMD EPYC).", "Together these used 70 vCPU-minutes."]}}